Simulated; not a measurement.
{"formula": "Fe3Rh12Pt", "space_group": "P4/mmm", "property": "electric field gradients and quadrupole couplings", "method": {"name": "r²SCAN", "program": "dft", "known_error": "In our tests on 74 crystals, none a known magnet or with a U, 83 quadrupole couplings lay typically 10% from the measured ones, but small ones can be far off, and in four salts with nearly degenerate d orbitals Fe's Mössbauer splittings were mostly 1.6 to 3 times too large."}, "notes": ["Spin–orbit coupling is left out, which can move the gradients at and beside Pt. In our tests it moved some heavy elements' by next to nothing, and Bi's in Bi₂Se₃ by over half.", "The gradients are those of the magnetic state, whose order, uneven filling of the orbitals or slight distortion can give a site a gradient or an asymmetry that the structure's symmetry forbids.", "The remaining notes are on the crystal's structure and ground state.", "r²SCAN puts the magnetic metals Cr, Fe and Co too low in energy beside many of their compounds, so one that has been made can seem unstable, most of all where that element is among its competing phases.", "r²SCAN can give a metal moments that are too large, or that the real one lacks, and can choose the wrong order."], "caution": "Some of these results are doubtful; see the notes after them.", "structure": {"cell": {"a": 3.796, "c": 15.137}, "sites": [["Fe", "1a", 0, 0, 0], ["Fe", "2g", 0, 0, 0.2479], ["Rh", "1c", 0.5, 0.5, 0], ["Rh", "1d", 0.5, 0.5, 0.5], ["Rh", "2h", 0.5, 0.5, 0.247], ["Rh", "4i", 0, 0.5, 0.1238], ["Rh", "4i", 0, 0.5, 0.3711], ["Pt", "1b", 0, 0, 0.5]], "relaxed_in": "r²SCAN", "starting_structure": "a calculated one from the Alexandria database"}, "values": {"sites": null}, "ground_state": {"method": "r²SCAN", "program": "dft", "energy_above_hull_meV_per_atom": 34, "magnetic_order": "antiferromagnetic", "kind_of_order_is_decided_in_this_method": false}, "notes_on_the_results": {"notes": ["The gradients are for atoms at rest. Vzz is the tensor's principal value of largest size, in 10²¹ V/m², and η its asymmetry. A site's number counts its element's sites in the structure's order. None is given as a value, since a gradient at Pt didn't settle.", "The gradient at Pt didn't settle, since its Vzz of about −0.82 changes by 0.54 on a coarser mesh of k-points.", "Vzz at other sites: Fe1 −0.18, Fe2 −0.68, Rh1 −1.24, Rh2 +1.34, Rh3 −0.81, Rh4 −1.32, Rh5 +1.11. Vzz at Rh2 is unsure, since it changes much with the k-points.", "At another element's site that isn't called unsure, a coarser mesh of k-points may change the gradient by up to a quarter, or by 0.04 × 10²¹ V/m² where it is small.", "The remaining notes are on the crystal's structure and ground state.", "The magnetic order is undecided, since the lowest states are too close to rank with confidence."]}, "run_times": {"this_property": ["r²SCAN single point with electric field gradients, 2 runs (32 atoms, spin-polarised, 800 eV cutoff): 2.8 min (128 k-points) and 5.1 min (242 k-points) on 16 vCPUs (Intel Xeon)."]}}